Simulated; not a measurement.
{"formula": "C3H5BrCuN3S", "space_group": "P2_1/c", "property": "electric field gradients and quadrupole couplings", "method": {"name": "r²SCAN+rVV10", "program": "dft", "known_error": "In our tests on 74 crystals, 83 quadrupole couplings of various elements lay typically 10% from the measured ones, and within 25% four times in five, though small ones can be far off."}, "notes": ["The gradients are for atoms at rest. Vzz is the tensor's principal value of largest size. A coupling is the size of eQVzz/h, for the isotope's tabulated quadrupole moment Q (Stone, IAEA, INDC(NDS)-0833, 2021). A site's number counts its element's sites in the structure's order.", "Our tests had no ²H, and no ¹⁴N in a molecule. Where water or a CH₃, NH₃ or NH₄ group turns, a measured coupling is an average, and can be far smaller.", "The remaining notes are on the crystal's structure and ground state.", "r²SCAN binds monovalent Cu in halides too weakly against divalent Cu and the metal, by 0.3 to 0.5 eV for each Cu atom in our tests against measurement. So it makes the real CuCl, CuBr and CuI unstable, and halides with less Cu too stable.", "r²SCAN+rVV10 puts Cu's and Ag's filled d levels too high, so such a compound's gap is typically 0.6 to 1.1 eV too narrow, and can close."], "caution": "Some of these results are doubtful; see the notes after them.", "values": {"sites": {"Cu": {"Vzz_1e21_V_per_m2": -2.43, "asymmetry": 0.88, "Vzz_axis": "at 17° to its shortest bond (to S)", "isotope": "63Cu", "quadrupole_coupling_size_MHz": 12.9, "highest_NQR_line_MHz": 7.24}, "C1": {"Vzz_1e21_V_per_m2": 4.09, "asymmetry": 0.06}, "C2": {"Vzz_1e21_V_per_m2": -1.2, "asymmetry": 0.33}, "C3": {"Vzz_1e21_V_per_m2": -2.59, "asymmetry": 0.08}, "N1": {"Vzz_1e21_V_per_m2": -6.55, "asymmetry": 0.87, "isotope": "14N", "quadrupole_coupling_size_MHz": 3.24, "highest_NQR_line_MHz": 3.13}, "N2": {"Vzz_1e21_V_per_m2": -8.81, "asymmetry": 0.81, "isotope": "14N", "quadrupole_coupling_size_MHz": 4.36, "highest_NQR_line_MHz": 4.15}, "N3": {"Vzz_1e21_V_per_m2": -5.33, "asymmetry": 0.13, "isotope": "14N", "quadrupole_coupling_size_MHz": 2.63, "highest_NQR_line_MHz": 2.06}, "H1": {"Vzz_1e21_V_per_m2": 3.17, "asymmetry": 0.12, "isotope": "2H", "quadrupole_coupling_size_MHz": 0.219, "highest_NQR_line_MHz": 0.171}, "H2": {"Vzz_1e21_V_per_m2": 2.68, "asymmetry": 0.08, "isotope": "2H", "quadrupole_coupling_size_MHz": 0.185, "highest_NQR_line_MHz": 0.143}, "H3": {"Vzz_1e21_V_per_m2": 2.75, "asymmetry": 0.09, "isotope": "2H", "quadrupole_coupling_size_MHz": 0.19, "highest_NQR_line_MHz": 0.147}, "H4": {"Vzz_1e21_V_per_m2": 2.71, "asymmetry": 0.07, "isotope": "2H", "quadrupole_coupling_size_MHz": 0.187, "highest_NQR_line_MHz": 0.144}, "H5": {"Vzz_1e21_V_per_m2": 2.89, "asymmetry": 0.09, "isotope": "2H", "quadrupole_coupling_size_MHz": 0.199, "highest_NQR_line_MHz": 0.154}, "S": {"Vzz_1e21_V_per_m2": 21.5, "asymmetry": 0.38, "isotope": "33S", "quadrupole_coupling_size_MHz": 36.2, "highest_NQR_line_MHz": 18.5}, "Br": {"Vzz_1e21_V_per_m2": 17.2, "asymmetry": 0.88, "isotope": "79Br", "quadrupole_coupling_size_MHz": 128, "highest_NQR_line_MHz": 71.9}}}, "structure": {"cell": {"a": 5.384, "b": 13.117, "c": 10.544, "beta": 113.45}, "sites": [["Cu", "4e", 0.2435, 0.0023, 0.4884], ["C", "4e", 0.2493, 0.7343, 0.251], ["C", "4e", 0.3814, 0.1196, 0.2506], ["C", "4e", 0.4204, 0.1316, 0.052], ["N", "4e", 0.1957, 0.0633, 0.1524], ["N", "4e", 0.2187, 0.0694, 0.0287], ["N", "4e", 0.475, 0.6651, 0.3148], ["H", "4e", 0.0554, 0.0153, 0.1624], ["H", "4e", 0.1046, 0.7002, 0.156], ["H", "4e", 0.1538, 0.7477, 0.323], ["H", "4e", 0.3229, 0.6932, 0.7288], ["H", "4e", 0.4951, 0.1549, 0.9757], ["S", "4e", 0.444, 0.1314, 0.4212], ["Br", "4e", 0.1666, 0.0747, 0.6888]], "relaxed_in": "r²SCAN+rVV10", "starting_structure": "a measured one from the Crystallography Open Database"}, "ground_state": {"method": "r²SCAN+rVV10", "program": "dft", "energy_above_hull_meV_per_atom": 227, "magnetic_order": "none"}, "notes_on_the_results": {"notes": ["By Löwdin's projections, Cu's d orbitals hold 9.85 electrons, and dxy + dx²−y² − (dxz + dyz)/2 − dz² is +0.01, with z along the axis of Vzz. These counts move charge from anions to cations, so they compare only between sites with like neighbours, and to about 0.03 electron. A positive imbalance makes Vzz more positive, but uneven p orbitals, which aren't counted, often outweigh it.", "Where the asymmetry is near 1, Vzz's sign and axis say little."]}, "run_times": {"this_property": ["r²SCAN+rVV10 single point with electric field gradients (56 atoms, 60 k-points): 27 s on 16 vCPUs (AMD EPYC).", "r²SCAN+rVV10 single point (56 atoms, 60 k-points): 46 s on 16 vCPUs (AMD EPYC).", "Together these used 19 vCPU-minutes."]}}